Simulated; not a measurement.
{"formula": "(NH4)2NaAlF6", "space_group": "Fm-3m", "property": "lattice thermal conductivity", "of": {"temperature_K": 300}, "method": {"name": "harmonic phonons by finite displacements in r²SCAN", "program": "Our DFT code for the forces and phonopy 4.13 for the interpolation, with our own scripts for the force constants and sums", "known_error": "In our tests of r²SCAN, 11 of 136 crystals with a measured structure had an imaginary mode, and in 7 crystals whose lowest mode was at 20i to 73i cm⁻¹, VASP's lay within 9 cm⁻¹ of it."}, "notes": ["The remaining notes are on the crystal's structure and ground state.", "The gap in r²SCAN is typically 20 to 30% too narrow, by our tests."], "caution": "Some of these results are doubtful; see the notes after them.", "values": {"conductivity_W_per_m_K": null}, "structure": {"cell": {"a": 8.364}, "sites": [["Na", "4a", 0, 0, 0], ["Al", "4b", 0.5, 0.5, 0.5], ["N", "8c", 0.25, 0.25, 0.25], ["H", "32f", 0.3204, 0.3204, 0.3204], ["F", "24e", 0.2832, 0, 0]], "relaxed_in": "r²SCAN", "starting_structure": "a measured one from the Crystallography Open Database"}, "ground_state": {"method": "r²SCAN", "program": "our DFT code", "energy_above_hull_meV_per_atom": 0, "magnetic_order": "none"}, "notes_on_the_results": {"notes": ["No conductivity was calculated, since the Boltzmann equation needs every phonon to be real.", "There are imaginary modes at 8 of the 8 wavevectors that were calculated. The lowest calculated mode is 321i cm⁻¹ at Γ. It has 96% of its kinetic energy on H. H moves furthest. So the crystal would distort at 0 K, unless zero-point motion prevents it. Heat can make such a structure stable, which harmonic phonons can't show."]}, "run_times": {"this_property": ["Our DFT code, r²SCAN single point, 7 runs (18 atoms, 4×4×4 k-mesh): 7 to 20 s each on 4 vCPUs (AMD EPYC), summing to 94 s.", "Our DFT code, r²SCAN single point, 56 runs: from 7 s (36 atoms, 32 k-points) to 27 s (72 atoms, 16 k-points) on 16 vCPUs, summing to 14 min.", "Our DFT code, r²SCAN DFPT permittivity and Born charges with their ground state (18 atoms, 4×4×4 k-mesh, further k-points of its own for the field's response): 15 s on 4 vCPUs (AMD EPYC).", "phonopy, phonon spectrum and thermal properties from given force constants (18 atoms): 6 s on 4 vCPUs (AMD EPYC).", "phonopy, phonon density of states from given force constants (18 atoms): 6 s on 4 vCPUs (AMD EPYC).", "Together these used 3.8 vCPU-hours."]}}